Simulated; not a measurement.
{"material": "monolayer WSe₂ on W(100)", "family": "contacts to monolayer semiconductors", "design": {"channel": "WSe2", "contact": "W", "face": "(100)"}, "system": "monolayer WSe₂ on W(100)", "channel": "WSe₂", "contact": "W", "contact_structure": "bcc", "contact_face": "(100)", "method": "One unstrained sheet on a slab of the contact, relaxed in r²SCAN+rVV10 by our DFT code, with 0.1 eV of Gaussian smearing, from a structure that the learned potential PET-MAD had chosen and relaxed. The free sheet's HSE06 band edges, with spin–orbit shifts from r²SCAN in VASP, are placed by the electrostatic potential at the sheet's innermost atoms. The values are the cells' weighted mean.", "check_against_measurements": {"summary": "Against published spectra of 18 monolayers on clean conductors (such as those of Bruix et al.), hole barriers were 0.20 eV off (root mean square, and 0.64 at worst), and the change from one channel to another 0.13 eV off, while three monolayer transistors' electron barriers (Xing et al. and Liu et al.) were 0.16 to 0.63 eV under the calculated ones. The change from one contact to another is much less sure: in those spectra it was 0.23 eV off, no better than predicting no change (0.20), and in devices, mostly of thicker flakes that were calculated as one sheet, it was 0.34 eV off against 0.42, a gain that rests on one laboratory's series, with only 5 of 14 large calculated changes measured at half their size or more. One more measured contact gave no result, as its relaxation didn't settle. A later comparison, with one spectrum each of MoSSe, WSSe, PtTe₂, phosphorene, arsenene and PbI₂ (such as that of Sakano et al.), was worse: their hole barriers were 0.38 eV off (0.73 for phosphorene), and a change of channel 0.41 eV, against 0.73 for predicting none. Beyond those, only the dichalcogenides of Mo and W, PtSe₂, InSe and GaSe were compared. The other properties, the metallic compounds and most of the other contacts weren't.", "properties": {"electron barrier": {"bar": "missed, with an error of 0.23 eV in a change of contact in spectra, against 0.20 for predicting no change, though it met the bar in devices and, over all the spectra, for a change of channel", "least_change_taken_as_resolved": "0.45 eV"}, "hole barrier": {"bar": "missed, with an error of 0.23 eV in a change of contact in spectra, against 0.20 for predicting no change, though it met the bar in devices and, over all the spectra, for a change of channel", "least_change_taken_as_resolved": "0.45 eV"}}, "failed": {"a barrier's change between two contacts, against spectra": "an error in a change of 0.23 eV, against a bar of 0.40 and 0.20 for predicting no change, though it beat that against devices"}}, "limits": "This is an ideal, clean and static contact to an undoped sheet, unlike a metal that is evaporated straight onto one. The free sheet's edges are moved rigidly, which leaves out the contact's screening of the gap and the mixing of their states. Barriers read from transistors can be far lower. Only pure Fe, Co and Ni have spin, and no charge density wave is looked for, though a contact's free top layer can relax into one. The sheet can shift one thin slab's work function by up to about 0.3 eV.", "caution": "Some of these results are doubtful; see the notes after them.", "definitions": "The electron barrier is the sheet's conduction edge less the Fermi level, and the hole barrier the Fermi level less its valence edge. The spacing is between the two facing planes of atoms. The work of separation parts the two without letting either relax.", "free_sheet": {"structure": "2H", "lattice_A": [3.299, 3.299], "ionisation_energy_eV": 5.229, "electron_affinity_eV": 3.48}, "values": {"electron_barrier_eV": 0.691, "hole_barrier_eV": 1.058, "work_function_of_slab_underside_eV": 4.208, "vacuum_level_change_on_adding_sheet_eV": -0.087, "rigid_work_of_separation_J_per_m2": 1.656, "spacing_between_outer_planes_A": 2.39}, "cells": [{"contact_thickness": "6 planes", "contact_strains": [0.0247, -0.014], "area_A2": 141.36, "weight": 0.5, "values": {"electron_barrier_eV": 0.685, "hole_barrier_eV": 1.064, "work_function_of_slab_underside_eV": 4.221, "vacuum_level_change_on_adding_sheet_eV": -0.106, "rigid_work_of_separation_J_per_m2": 1.651, "spacing_between_outer_planes_A": 2.387}, "largest_force_eV_per_A": 0.038, "structure_from_learned_potential": {"cell_A": [[-4.948, -8.57, 0.0], [11.546, -8.57, 0.0], [0.0, 0.0, 27.487]], "symbols": ["W", "Se", "Se", "W", "Se", "Se", "W", "Se", "Se", "W", "Se", "Se", "W", "Se", "Se", "W", "Se", "Se", "W", "Se", "Se", "W", "Se", "Se", "W", "Se", "Se", "W", "Se", "Se", "W", "Se", "Se", "W", "Se", "Se", "W", "Se", "Se", "W", "Se", "Se", "W", "Se", "Se", "W", "W", "W", "W", "W", "W", "W", "W", "W", "W", "W", "W", "W", "W", "W", "W", "W", "W", "W", "W", "W", "W", "W", "W", "W", "W", "W", "W", "W", "W", "W", "W", "W", "W", "W", "W", "W", "W", "W", "W", "W", "W", "W", "W", "W", "W", "W", "W", "W", "W", "W", "W", "W", "W", "W", "W", "W", "W", "W", "W", "W", "W", "W", "W", "W", "W", "W", "W", "W", "W", "W", "W", "W", "W", "W", "W", "W", "W", "W", "W", "W", "W", "W", "W"], "positions_A": [[0.805, -20.688, 18.796], [0.772, -18.768, 20.466], [0.761, -18.796, 17.126], [-0.852, -17.772, 18.788], [-0.805, -15.861, 20.454], [-0.768, -15.876, 17.112], [-2.424, -14.878, 18.77], [-2.46, -12.984, 20.453], [-2.458, -12.938, 17.134], [5.81, -23.443, 18.769], [5.777, -21.589, 20.468], [5.759, -21.527, 17.044], [4.102, -20.703, 18.791], [4.075, -18.791, 20.465], [4.031, -18.804, 17.14], [2.416, -17.816, 18.805], [2.48, -15.918, 20.483], [2.514, -15.945, 17.118], [0.87, -14.949, 18.789], [0.826, -13.012, 20.446], [0.828, -13.006, 17.167], [-0.824, -11.994, 18.793], [-0.816, -10.112, 20.476], [-0.833, -10.1, 17.099], [7.405, -20.625, 18.793], [7.421, -18.732, 20.462], [7.389, -18.704, 17.139], [5.732, -17.826, 18.809], [5.786, -15.933, 20.487], [5.806, -15.957, 17.128], [4.141, -15.003, 18.81], [4.107, -13.062, 20.46], [4.098, -13.084, 17.169], [2.47, -12.041, 18.797], [2.454, -10.136, 20.468], [2.451, -10.16, 17.108], [0.825, -9.17, 18.782], [0.86, -7.257, 20.44], [0.888, -7.256, 17.114], [9.086, -17.755, 18.797], [9.12, -15.86, 20.459], [9.111, -15.84, 17.108], [7.434, -14.964, 18.807], [7.404, -13.067, 20.476], [7.384, -13.079, 17.122], [-1.719, -9.277, 14.647], [-1.288, -6.19, 14.699], [-0.564, -3.105, 14.62], [-0.038, 0.077, 14.631], [1.512, -9.874, 14.648], [1.876, -6.819, 14.66], [2.563, -3.751, 14.606], [4.026, -13.408, 14.614], [4.726, -10.383, 14.649], [5.069, -7.334, 14.635], [5.761, -4.31, 14.602], [7.193, -13.972, 14.644], [7.919, -10.892, 14.668], [8.277, -7.859, 14.634], [-3.085, -7.348, 13.226], [9.08, -12.85, 13.235], [9.692, -9.775, 13.211], [5.293, -15.284, 13.207], [0.091, -7.975, 13.23], [0.693, -4.924, 13.228], [1.307, -1.841, 13.213], [2.725, -11.628, 13.204], [3.294, -8.578, 13.215], [3.87, -5.524, 13.204], [-0.463, -11.033, 13.204], [5.914, -12.22, 13.22], [6.505, -9.171, 13.21], [7.055, -6.111, 13.196], [7.187, -14.08, 11.54], [7.776, -11.019, 11.54], [8.365, -7.958, 11.54], [4.006, -13.468, 11.54], [-1.178, -6.122, 11.54], [-0.589, -3.061, 11.54], [6.598, -17.141, 11.54], [1.414, -9.795, 11.54], [2.003, -6.734, 11.54], [2.592, -3.673, 11.54], [-1.767, -9.183, 11.54], [4.595, -10.407, 11.54], [5.184, -7.346, 11.54], [0.825, -12.856, 11.54], [5.891, -12.244, 10.05], [6.48, -9.183, 10.05], [7.069, -6.122, 10.05], [2.71, -11.631, 10.05], [9.072, -12.856, 10.05], [9.661, -9.795, 10.05], [5.302, -15.304, 10.05], [0.118, -7.958, 10.05], [0.707, -4.897, 10.05], [1.296, -1.836, 10.05], [-3.063, -7.346, 10.05], [3.299, -8.57, 10.05], [3.888, -5.51, 10.05], [-0.471, -11.019, 10.05], [4.595, -10.407, 8.369], [5.184, -7.346, 8.369], [5.773, -4.285, 8.369], [1.414, -9.795, 8.369], [7.776, -11.019, 8.369], [8.365, -7.958, 8.369], [4.006, -13.468, 8.369], [-1.178, -6.122, 8.369], [-0.589, -3.061, 8.369], [0.0, 0.0, 8.369], [7.187, -14.08, 8.369], [2.003, -6.734, 8.369], [2.592, -3.673, 8.369], [-1.767, -9.183, 8.369], [3.299, -8.57, 7.0], [3.888, -5.51, 7.0], [-0.471, -11.019, 7.0], [0.118, -7.958, 7.0], [6.48, -9.183, 7.0], [7.069, -6.122, 7.0], [2.71, -11.631, 7.0], [9.072, -12.856, 7.0], [9.661, -9.795, 7.0], [5.302, -15.304, 7.0], [5.891, -12.244, 7.0], [0.707, -4.897, 7.0], [1.296, -1.836, 7.0], [-3.063, -7.346, 7.0]]}, "structure_after_dft": {"cell_A": [[-4.948, -8.57, 0.0], [11.546, -8.57, 0.0], [0.0, 0.0, 27.487]], "symbols": ["W", "Se", "Se", "W", "Se", "Se", "W", "Se", "Se", "W", "Se", "Se", "W", "Se", "Se", "W", "Se", "Se", "W", "Se", "Se", "W", "Se", "Se", "W", "Se", "Se", "W", "Se", "Se", "W", "Se", "Se", "W", "Se", "Se", "W", "Se", "Se", "W", "Se", "Se", "W", "Se", "Se", "W", "W", "W", "W", "W", "W", "W", "W", "W", "W", "W", "W", "W", "W", "W", "W", "W", "W", "W", "W", "W", "W", "W", "W", "W", "W", "W", "W", "W", "W", "W", "W", "W", "W", "W", "W", "W", "W", "W", "W", "W", "W", "W", "W", "W", "W", "W", "W", "W", "W", "W", "W", "W", "W", "W", "W", "W", "W", "W", "W", "W", "W", "W", "W", "W", "W", "W", "W", "W", "W", "W", "W", "W", "W", "W", "W", "W", "W", "W", "W", "W", "W", "W", "W"], "positions_A": [[0.791, -20.662, 18.794], [0.763, -18.753, 20.461], [0.737, -18.776, 17.091], [-0.873, -17.765, 18.797], [-0.831, -15.834, 20.421], [-0.757, -15.884, 17.075], [-2.438, -14.875, 18.719], [-2.5, -12.958, 20.367], [-2.454, -12.915, 17.065], [5.812, -23.432, 18.695], [5.78, -21.566, 20.38], [5.719, -21.496, 16.976], [4.08, -20.678, 18.753], [4.088, -18.762, 20.403], [3.986, -18.778, 17.052], [2.395, -17.806, 18.79], [2.478, -15.9, 20.445], [2.507, -15.934, 17.078], [0.858, -14.93, 18.774], [0.799, -13.006, 20.432], [0.85, -12.992, 17.119], [-0.823, -11.984, 18.758], [-0.861, -10.086, 20.399], [-0.827, -10.107, 17.028], [7.377, -20.57, 18.703], [7.403, -18.695, 20.366], [7.342, -18.663, 16.93], [5.72, -17.801, 18.715], [5.794, -15.928, 20.411], [5.781, -15.914, 17.004], [4.143, -14.99, 18.776], [4.097, -13.063, 20.441], [4.098, -13.045, 17.128], [2.456, -12.033, 18.802], [2.421, -10.124, 20.454], [2.451, -10.162, 17.075], [0.814, -9.152, 18.752], [0.839, -7.234, 20.381], [0.888, -7.265, 17.029], [9.048, -17.738, 18.698], [9.12, -15.851, 20.367], [9.111, -15.812, 17.0], [7.428, -14.952, 18.745], [7.403, -13.067, 20.427], [7.353, -13.024, 17.06], [-1.691, -9.314, 14.688], [-1.351, -6.212, 14.755], [-0.562, -3.142, 14.644], [0.002, 0.042, 14.675], [1.525, -9.85, 14.655], [1.861, -6.773, 14.677], [2.577, -3.753, 14.606], [4.018, -13.366, 14.627], [4.79, -10.404, 14.661], [5.029, -7.335, 14.642], [5.779, -4.34, 14.614], [7.165, -13.973, 14.658], [7.946, -10.877, 14.695], [8.27, -7.887, 14.65], [-3.103, -7.352, 13.233], [9.074, -12.855, 13.232], [9.709, -9.776, 13.221], [5.284, -15.282, 13.233], [0.083, -7.971, 13.234], [0.692, -4.92, 13.221], [1.311, -1.853, 13.226], [2.718, -11.617, 13.209], [3.286, -8.575, 13.215], [3.883, -5.519, 13.202], [-0.455, -11.031, 13.215], [5.915, -12.227, 13.212], [6.511, -9.166, 13.208], [7.062, -6.115, 13.209], [7.187, -14.08, 11.585], [7.776, -11.019, 11.585], [8.365, -7.958, 11.585], [4.006, -13.468, 11.585], [-1.178, -6.122, 11.585], [-0.589, -3.061, 11.585], [6.598, -17.141, 11.585], [1.414, -9.795, 11.585], [2.003, -6.734, 11.585], [2.592, -3.673, 11.585], [-1.767, -9.183, 11.585], [4.595, -10.407, 11.585], [5.184, -7.346, 11.585], [0.825, -12.856, 11.585], [5.891, -12.244, 10.073], [6.48, -9.183, 10.073], [7.069, -6.122, 10.073], [2.71, -11.631, 10.073], [9.072, -12.856, 10.073], [9.661, -9.795, 10.073], [5.302, -15.304, 10.073], [0.118, -7.958, 10.073], [0.707, -4.897, 10.073], [1.296, -1.836, 10.073], [-3.063, -7.346, 10.073], [3.299, -8.57, 10.073], [3.888, -5.51, 10.073], [-0.471, -11.019, 10.073], [4.595, -10.407, 8.434], [5.184, -7.346, 8.434], [5.773, -4.285, 8.434], [1.414, -9.795, 8.434], [7.776, -11.019, 8.434], [8.365, -7.958, 8.434], [4.006, -13.468, 8.434], [-1.178, -6.122, 8.434], [-0.589, -3.061, 8.434], [0.0, 0.0, 8.434], [7.187, -14.08, 8.434], [2.003, -6.734, 8.434], [2.592, -3.673, 8.434], [-1.767, -9.183, 8.434], [3.299, -8.57, 7.06], [3.888, -5.51, 7.06], [-0.471, -11.019, 7.06], [0.118, -7.958, 7.06], [6.48, -9.183, 7.06], [7.069, -6.122, 7.06], [2.71, -11.631, 7.06], [9.072, -12.856, 7.06], [9.661, -9.795, 7.06], [5.302, -15.304, 7.06], [5.891, -12.244, 7.06], [0.707, -4.897, 7.06], [1.296, -1.836, 7.06], [-3.063, -7.346, 7.06]]}}, {"contact_thickness": "7 planes", "contact_strains": [0.0247, -0.014], "area_A2": 141.36, "weight": 0.5, "values": {"electron_barrier_eV": 0.696, "hole_barrier_eV": 1.053, "work_function_of_slab_underside_eV": 4.195, "vacuum_level_change_on_adding_sheet_eV": -0.068, "rigid_work_of_separation_J_per_m2": 1.66, "spacing_between_outer_planes_A": 2.392}, "largest_force_eV_per_A": 0.034, "structure_from_learned_potential": {"cell_A": [[-4.948, -8.57, 0.0], [11.546, -8.57, 0.0], [0.0, 0.0, 29.061]], "symbols": ["W", "Se", "Se", "W", "Se", "Se", "W", "Se", "Se", "W", "Se", "Se", "W", "Se", "Se", "W", "Se", "Se", "W", "Se", "Se", "W", "Se", "Se", "W", "Se", "Se", "W", "Se", "Se", "W", "Se", "Se", "W", "Se", "Se", "W", "Se", "Se", "W", "Se", "Se", "W", "Se", "Se", "W", "W", "W", "W", "W", "W", "W", "W", "W", "W", "W", "W", "W", "W", "W", "W", "W", "W", "W", "W", "W", "W", "W", "W", "W", "W", "W", "W", "W", "W", "W", "W", "W", "W", "W", "W", "W", "W", "W", "W", "W", "W", "W", "W", "W", "W", "W", "W", "W", "W", "W", "W", "W", "W", "W", "W", "W", "W", "W", "W", "W", "W", "W", "W", "W", "W", "W", "W", "W", "W", "W", "W", "W", "W", "W", "W", "W", "W", "W", "W", "W", "W", "W", "W", "W", "W", "W", "W", "W", "W", "W", "W", "W", "W", "W", "W", "W", "W"], "positions_A": [[-4.236, -18.363, 20.366], [-4.201, -16.468, 22.027], [-4.212, -16.447, 18.674], [-5.888, -15.57, 20.379], [-5.915, -13.676, 22.05], [-5.938, -13.683, 18.695], [-7.567, -12.724, 20.372], [-7.601, -10.804, 22.043], [-7.613, -10.832, 18.703], [0.694, -21.219, 20.375], [0.676, -19.313, 22.045], [0.676, -19.34, 18.686], [-0.953, -18.349, 20.356], [-0.919, -16.435, 22.013], [-0.887, -16.436, 18.684], [-2.563, -15.479, 20.338], [-2.596, -13.627, 22.04], [-2.615, -13.563, 18.612], [-4.27, -12.74, 20.364], [-4.297, -10.828, 22.038], [-4.344, -10.839, 18.714], [-5.958, -9.852, 20.381], [-5.892, -7.955, 22.061], [-5.859, -7.981, 18.694], [2.319, -18.379, 20.366], [2.366, -16.468, 22.031], [2.406, -16.485, 18.687], [0.747, -15.488, 20.344], [0.709, -13.592, 22.026], [0.715, -13.548, 18.708], [-0.97, -12.662, 20.364], [-0.952, -10.768, 22.032], [-0.987, -10.74, 18.706], [-2.642, -9.862, 20.38], [-2.585, -7.97, 22.059], [-2.57, -7.992, 18.699], [-4.233, -7.039, 20.386], [-4.265, -5.099, 22.038], [-4.275, -5.119, 18.746], [4.042, -15.558, 20.367], [3.997, -13.62, 22.024], [4.002, -13.614, 18.745], [2.348, -12.602, 20.368], [2.354, -10.719, 22.049], [2.341, -10.71, 18.67], [-1.805, -9.102, 16.21], [-1.173, -6.009, 16.226], [-0.44, -2.926, 16.252], [-0.095, 0.101, 16.216], [1.467, -9.891, 16.228], [1.883, -6.81, 16.29], [2.615, -3.724, 16.201], [3.993, -13.493, 16.184], [4.699, -10.49, 16.23], [5.054, -7.433, 16.242], [5.742, -4.364, 16.187], [7.206, -14.016, 16.196], [7.912, -10.995, 16.231], [8.244, -7.944, 16.217], [-3.072, -7.324, 14.77], [9.096, -12.831, 14.78], [9.684, -9.782, 14.772], [5.287, -15.293, 14.757], [0.096, -7.96, 14.788], [0.715, -4.891, 14.797], [1.326, -1.816, 14.773], [2.719, -11.644, 14.765], [3.274, -8.587, 14.792], [3.874, -5.536, 14.79], [-0.46, -11.023, 14.776], [5.907, -12.239, 14.764], [6.475, -9.19, 14.777], [7.05, -6.136, 14.765], [7.187, -14.08, 13.143], [7.776, -11.019, 13.143], [8.365, -7.958, 13.143], [4.006, -13.468, 13.143], [-1.178, -6.122, 13.143], [-0.589, -3.061, 13.143], [6.598, -17.141, 13.143], [1.414, -9.795, 13.143], [2.003, -6.734, 13.143], [2.592, -3.673, 13.143], [-1.767, -9.183, 13.143], [4.595, -10.407, 13.143], [5.184, -7.346, 13.143], [0.825, -12.856, 13.143], [5.891, -12.244, 11.586], [6.48, -9.183, 11.586], [7.069, -6.122, 11.586], [2.71, -11.631, 11.586], [9.072, -12.856, 11.586], [9.661, -9.795, 11.586], [5.302, -15.304, 11.586], [0.118, -7.958, 11.586], [0.707, -4.897, 11.586], [1.296, -1.836, 11.586], [-3.063, -7.346, 11.586], [3.299, -8.57, 11.586], [3.888, -5.51, 11.586], [-0.471, -11.019, 11.586], [4.595, -10.407, 10.032], [5.184, -7.346, 10.032], [5.773, -4.285, 10.032], [1.414, -9.795, 10.032], [7.776, -11.019, 10.032], [8.365, -7.958, 10.032], [4.006, -13.468, 10.032], [-1.178, -6.122, 10.032], [-0.589, -3.061, 10.032], [0.0, 0.0, 10.032], [7.187, -14.08, 10.032], [2.003, -6.734, 10.032], [2.592, -3.673, 10.032], [-1.767, -9.183, 10.032], [3.299, -8.57, 8.387], [3.888, -5.51, 8.387], [-0.471, -11.019, 8.387], [0.118, -7.958, 8.387], [6.48, -9.183, 8.387], [7.069, -6.122, 8.387], [2.71, -11.631, 8.387], [9.072, -12.856, 8.387], [9.661, -9.795, 8.387], [5.302, -15.304, 8.387], [5.891, -12.244, 8.387], [0.707, -4.897, 8.387], [1.296, -1.836, 8.387], [-3.063, -7.346, 8.387], [2.003, -6.734, 7.0], [2.592, -3.673, 7.0], [-1.767, -9.183, 7.0], [-1.178, -6.122, 7.0], [5.184, -7.346, 7.0], [0.825, -12.856, 7.0], [1.414, -9.795, 7.0], [7.776, -11.019, 7.0], [8.365, -7.958, 7.0], [4.006, -13.468, 7.0], [4.595, -10.407, 7.0], [-0.589, -3.061, 7.0], [6.598, -17.141, 7.0], [7.187, -14.08, 7.0]]}, "structure_after_dft": {"cell_A": [[-4.948, -8.57, 0.0], [11.546, -8.57, 0.0], [0.0, 0.0, 29.061]], "symbols": ["W", "Se", "Se", "W", "Se", "Se", "W", "Se", "Se", "W", "Se", "Se", "W", "Se", "Se", "W", "Se", "Se", "W", "Se", "Se", "W", "Se", "Se", "W", "Se", "Se", "W", "Se", "Se", "W", "Se", "Se", "W", "Se", "Se", "W", "Se", "Se", "W", "Se", "Se", "W", "Se", "Se", "W", "W", "W", "W", "W", "W", "W", "W", "W", "W", "W", "W", "W", "W", "W", "W", "W", "W", "W", "W", "W", "W", "W", "W", "W", "W", "W", "W", "W", "W", "W", "W", "W", "W", "W", "W", "W", "W", "W", "W", "W", "W", "W", "W", "W", "W", "W", "W", "W", "W", "W", "W", "W", "W", "W", "W", "W", "W", "W", "W", "W", "W", "W", "W", "W", "W", "W", "W", "W", "W", "W", "W", "W", "W", "W", "W", "W", "W", "W", "W", "W", "W", "W", "W", "W", "W", "W", "W", "W", "W", "W", "W", "W", "W", "W", "W", "W", "W"], "positions_A": [[-4.292, -18.334, 20.294], [-4.216, -16.45, 21.964], [-4.235, -16.416, 18.602], [-5.908, -15.558, 20.338], [-5.934, -13.667, 22.012], [-5.98, -13.639, 18.648], [-7.596, -12.7, 20.374], [-7.623, -10.783, 22.032], [-7.651, -10.814, 18.668], [0.67, -21.205, 20.378], [0.634, -19.296, 22.029], [0.655, -19.33, 18.649], [-0.976, -18.32, 20.333], [-0.948, -16.404, 21.963], [-0.91, -16.435, 18.604], [-2.58, -15.463, 20.284], [-2.607, -13.597, 21.967], [-2.666, -13.531, 18.563], [-4.304, -12.711, 20.336], [-4.303, -10.792, 21.979], [-4.401, -10.821, 18.626], [-5.99, -9.834, 20.359], [-5.914, -7.931, 22.015], [-5.885, -7.969, 18.642], [2.285, -18.365, 20.369], [2.327, -16.437, 21.993], [2.396, -16.488, 18.644], [0.719, -15.477, 20.294], [0.661, -13.56, 21.946], [0.698, -13.515, 18.648], [-1.011, -12.6, 20.288], [-0.993, -10.725, 21.95], [-1.041, -10.699, 18.504], [-2.672, -9.836, 20.289], [-2.601, -7.965, 21.99], [-2.607, -7.948, 18.574], [-4.248, -7.023, 20.351], [-4.292, -5.099, 22.018], [-4.289, -5.08, 18.707], [4.012, -15.534, 20.343], [3.958, -13.608, 22.004], [4.005, -13.59, 18.697], [2.335, -12.582, 20.336], [2.3, -10.688, 21.982], [2.321, -10.698, 18.614], [-1.796, -9.146, 16.244], [-1.195, -6.007, 16.238], [-0.433, -2.908, 16.256], [-0.102, 0.049, 16.22], [1.55, -9.919, 16.254], [1.81, -6.881, 16.324], [2.626, -3.715, 16.217], [4.019, -13.501, 16.194], [4.699, -10.466, 16.231], [5.07, -7.401, 16.25], [5.73, -4.342, 16.188], [7.212, -13.978, 16.207], [7.967, -11.015, 16.234], [8.209, -7.951, 16.214], [-3.083, -7.321, 14.787], [9.102, -12.838, 14.767], [9.683, -9.776, 14.76], [5.286, -15.296, 14.769], [0.077, -7.972, 14.784], [0.712, -4.898, 14.795], [1.34, -1.814, 14.774], [2.731, -11.651, 14.764], [3.279, -8.586, 14.782], [3.866, -5.532, 14.786], [-0.45, -11.031, 14.78], [5.908, -12.234, 14.766], [6.467, -9.188, 14.773], [7.054, -6.126, 14.764], [7.187, -14.08, 13.169], [7.776, -11.019, 13.169], [8.365, -7.958, 13.169], [4.006, -13.468, 13.169], [-1.178, -6.122, 13.169], [-0.589, -3.061, 13.169], [6.598, -17.141, 13.169], [1.414, -9.795, 13.169], [2.003, -6.734, 13.169], [2.592, -3.673, 13.169], [-1.767, -9.183, 13.169], [4.595, -10.407, 13.169], [5.184, -7.346, 13.169], [0.825, -12.856, 13.169], [5.891, -12.244, 11.612], [6.48, -9.183, 11.612], [7.069, -6.122, 11.612], [2.71, -11.631, 11.612], [9.072, -12.856, 11.612], [9.661, -9.795, 11.612], [5.302, -15.304, 11.612], [0.118, -7.958, 11.612], [0.707, -4.897, 11.612], [1.296, -1.836, 11.612], [-3.063, -7.346, 11.612], [3.299, -8.57, 11.612], [3.888, -5.51, 11.612], [-0.471, -11.019, 11.612], [4.595, -10.407, 10.053], [5.184, -7.346, 10.053], [5.773, -4.285, 10.053], [1.414, -9.795, 10.053], [7.776, -11.019, 10.053], [8.365, -7.958, 10.053], [4.006, -13.468, 10.053], [-1.178, -6.122, 10.053], [-0.589, -3.061, 10.053], [0.0, 0.0, 10.053], [7.187, -14.08, 10.053], [2.003, -6.734, 10.053], [2.592, -3.673, 10.053], [-1.767, -9.183, 10.053], [3.299, -8.57, 8.44], [3.888, -5.51, 8.44], [-0.471, -11.019, 8.44], [0.118, -7.958, 8.44], [6.48, -9.183, 8.44], [7.069, -6.122, 8.44], [2.71, -11.631, 8.44], [9.072, -12.856, 8.44], [9.661, -9.795, 8.44], [5.302, -15.304, 8.44], [5.891, -12.244, 8.44], [0.707, -4.897, 8.44], [1.296, -1.836, 8.44], [-3.063, -7.346, 8.44], [2.003, -6.734, 7.055], [2.592, -3.673, 7.055], [-1.767, -9.183, 7.055], [-1.178, -6.122, 7.055], [5.184, -7.346, 7.055], [0.825, -12.856, 7.055], [1.414, -9.795, 7.055], [7.776, -11.019, 7.055], [8.365, -7.958, 7.055], [4.006, -13.468, 7.055], [4.595, -10.407, 7.055], [-0.589, -3.061, 7.055], [6.598, -17.141, 7.055], [7.187, -14.08, 7.055]]}}], "notes_on_the_results": {"notes": ["the sheet is chemically bound, by over 1 J/m², so mixed states may lie in its gap, and the barriers only say where the free sheet's edges would lie"]}, "run_times": ["starting structure from the learned potential PET-MAD, 2 runs (129 to 143 atoms): 88 to 94 s each on 16 vCPUs (AMD EPYC).", "r²SCAN+rVV10 relaxation in our DFT code, 2 runs (129 to 143 atoms): 1,285 to 1,778 s each on 60 vCPUs (Intel Xeon).", "r²SCAN+rVV10 single point in our DFT code, 2 runs (129 to 143 atoms): 276 to 798 s each on 60 vCPUs (AMD EPYC, Intel Xeon).", "r²SCAN+rVV10 single points on the whole and its two parts in our DFT code, 2 runs (129 to 143 atoms): 437 to 854 s each on 60 vCPUs (AMD EPYC, Intel Xeon)."]}